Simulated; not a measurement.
{"formula": "Hf3Ti4TaN8", "space_group": "R-3m", "property": "electric field gradients and quadrupole couplings", "method": {"name": "r²SCAN", "program": "dft", "known_error": "In our tests on 74 crystals, 83 quadrupole couplings of various elements lay typically 10% from the measured ones, and within 25% four times in five, though small ones can be far off."}, "notes": ["The gradients are for atoms at rest. Vzz is the tensor's principal value of largest size. A coupling is the size of eQVzz/h, for the isotope's tabulated quadrupole moment Q (Stone, IAEA, INDC(NDS)-0833, 2021). A site's number counts its element's sites in the structure's order.", "Spin–orbit coupling is left out, which can move the gradients at and beside Hf and Ta. In our tests it moved some heavy elements' by next to nothing, and Bi's in Bi₂Se₃ by over half."], "caution": "Some of these results are doubtful; see the notes after them.", "values": {"sites": {"Hf": {"Vzz_1e21_V_per_m2": -1.38, "asymmetry": 0.83, "isotope": "177Hf", "quadrupole_coupling_size_MHz": 113, "highest_NQR_line_MHz": 22.3}, "Ti1": {"Vzz_1e21_V_per_m2": null}, "Ti2": {"Vzz_1e21_V_per_m2": 0.38, "asymmetry": 0.19, "isotope": "49Ti", "quadrupole_coupling_size_MHz": 2.3, "highest_NQR_line_MHz": 0.491}, "Ta": {"Vzz_1e21_V_per_m2": 0.68, "asymmetry": 0.0, "isotope": "181Ta", "quadrupole_coupling_size_MHz": 51.7, "highest_NQR_line_MHz": 11.1}, "N1": {"Vzz_1e21_V_per_m2": 0.02}, "N2": {"Vzz_1e21_V_per_m2": 0.62, "asymmetry": 0.08, "Vzz_axis": "along its bonds to Ta and Ti", "isotope": "14N", "quadrupole_coupling_size_MHz": 0.305, "highest_NQR_line_MHz": 0.235}}}, "structure": {"cell": {"a": 6.201, "c": 15.083}, "sites": [["Hf", "9d", 0.5, 0, 0.5], ["Ti", "3a", 0, 0, 0], ["Ti", "9e", 0.5, 0, 0], ["Ta", "3b", 0, 0, 0.5], ["N", "6c", 0, 0, 0.2529], ["N", "18h", 0.1653, 0.8347, 0.586]], "relaxed_in": "r²SCAN", "starting_structure": "a calculated one from the Alexandria database"}, "ground_state": {"method": "r²SCAN", "program": "dft", "energy_above_hull_meV_per_atom": 72, "magnetic_order": "none"}, "notes_on_the_results": {"notes": ["In 10²¹ V/m², Vzz comes out as −0.11 (asymmetry 0.00) at Ti1. That isn't given as a value, since it changes much with the k-points.", "At N1, a coarser mesh of k-points changes the gradient by 45%.", "By Löwdin's projections, N1's p orbital along the axis of Vzz holds 1.43 electrons, and the two across it 1.43 each on average; N2's p orbital along the axis of Vzz holds 1.42 electrons, and the two across it 1.44 each on average. These counts move charge from anions to cations, so they compare only between sites with like neighbours, and to about 0.03 electron. In our tests an imbalance of under 0.2 electron followed the gradient poorly.", "At Hf, Ti2 and Ta, a coarser mesh of k-points may change the gradient by up to a quarter, or by 0.04 × 10²¹ V/m² where it is small.", "At N1 the asymmetry comes out as 0.00, with Vzz along c, and 14N's coupling and highest NQR line as 0.0081 and 0.0061 MHz. Only Vzz is given as a value, and it shows only that the gradient is near zero, since in a metal so small a one may be mostly the k-mesh's noise.", "Where the asymmetry is near 1, Vzz's sign and axis say little."]}, "run_times": {"this_property": ["r²SCAN single point with electric field gradients (16 atoms, 11×11×11 k-mesh): 15 s on 16 vCPUs (AMD EPYC).", "r²SCAN single point with electric field gradients (16 atoms, 8×8×8 k-mesh): 32 s on 4 vCPUs (Intel Xeon).", "r²SCAN single point (16 atoms, 11×11×11 k-mesh): 26 s on 16 vCPUs (AMD EPYC).", "Together these used 13 vCPU-minutes."]}}